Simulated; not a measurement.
{"formula": "Ti3PtC", "space_group": "R-3c", "property": "electric field gradients and quadrupole couplings", "method": {"name": "r²SCAN", "program": "dft", "known_error": "These runs use's own PAW data, which differ from the ground state's."}, "notes": ["The gradients are for atoms at rest. Vzz is the tensor's principal value of largest size. A coupling is the size of eQVzz/h, for the isotope's tabulated quadrupole moment Q (Stone, IAEA, INDC(NDS)-0833, 2021).", "Spin–orbit coupling is left out, which can move the gradients at and beside Pt. In our tests it moved some heavy elements' by next to nothing, and Bi's in Bi₂Se₃ by over half.", "We haven't compared a gradient at Pt with measurement, so the known error doesn't cover it."], "caution": "Some of these results are doubtful; see the notes after them.", "values": {"sites": {"Ti": {"Vzz_1e21_V_per_m2": -8.9, "asymmetry": 0.15, "isotope": "49Ti", "quadrupole_coupling_size_MHz": 53.1, "highest_NQR_line_MHz": 11.4}, "Pt": {"Vzz_1e21_V_per_m2": -10.9, "asymmetry": 0.0, "Vzz_axis": "along c"}, "C": {"Vzz_1e21_V_per_m2": 0.22, "asymmetry": 0.0}}}, "structure": {"cell": {"a": 5.87, "c": 14.238}, "sites": [["Ti", "18e", 0.433, 0, 0.25], ["Pt", "6a", 0, 0, 0.25], ["C", "6b", 0, 0, 0]], "relaxed_in": "r²SCAN", "starting_structure": "a calculated one from the Alexandria database"}, "ground_state": {"method": "r²SCAN", "program": "dft", "energy_above_hull_meV_per_atom": 0, "magnetic_order": "none"}, "notes_on_the_results": {"notes": ["By Löwdin's projections in the DFT code, Pt's d orbitals hold 8.83 electrons, and dxy + dx²−y² − (dxz + dyz)/2 − dz² is −0.01, with z along the axis of Vzz. These counts move charge from anions to cations, so they compare only between sites with like neighbours, and to about 0.03 electron. A positive imbalance makes Vzz more positive, but uneven p orbitals, which aren't counted, often outweigh it.", "The gradient at Pt is what is left of large parts that cancel.", "At Ti and C, a coarser mesh of k-points may change the gradient by up to a quarter, or by 0.04 × 10²¹ V/m² where it is small."]}, "run_times": {"this_property": ["r²SCAN single point with electric field gradients (10 atoms, 14×14×14 k-mesh): 45 s on 4 vCPUs (Intel Xeon).", "r²SCAN single point with electric field gradients on a coarser k-mesh as a check (10 atoms, 11×11×11 k-mesh): 80 s on 4 vCPUs (Intel Xeon).", "r²SCAN single point (10 atoms, 9×9×9 k-mesh): 26 s on 4 vCPUs (AMD EPYC).", "Together these used 10 vCPU-minutes."]}}